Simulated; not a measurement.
{"formula": "K2(ClF4)(HF2)", "space_group": "P-1", "property": "spin–orbit splittings at the band edges", "method": {"name": "r²SCAN with spin–orbit coupling", "program": "dft", "known_error": "In our tests on 11 semiconductors with no atom heavier than tellurium, r²SCAN's split-off energies were typically 5% under the measured ones (in Carrier and Wei, arXiv:cond-mat/0403409), while its gaps are usually too narrow, and its spin splittings have had only one test against measurement (Sakano et al., arXiv:1205.3005)."}, "notes": ["The bands, and so the gap, were made self-consistent with spin–orbit coupling, with no atom moved.", "The crystal has an inversion, which with time reversal keeps every level twofold, so no band's spins are split.", "Coordinates of k are in the reciprocal axes of the conventional cell.", "The remaining notes are on the crystal's structure and ground state.", "The gap of a halide in r²SCAN is typically 25 to 35% too narrow, by our tests."], "caution": "The crystal's structure or ground state is in some doubt; see the notes after the results.", "values": {"r²SCAN_gap_without_the_coupling_eV": 4.22, "r²SCAN_gap_with_the_coupling_eV": 4.22, "valence_top_at": "zone-boundary point k = (0, 0, 0.5)", "conduction_bottom_at": "zone-boundary point k = (0.5, 0, −0.5)", "valence_spin_splitting_meV": 0, "valence_spin_splitting_coefficient_α_eV_Å": 0, "conduction_spin_splitting_meV": 0, "conduction_spin_splitting_coefficient_α_eV_Å": 0}, "structure": {"cell": {"a": 5.405, "b": 5.147, "c": 7.109, "alpha": 93.12, "beta": 110.97, "gamma": 121.22}, "sites": [["K", "2i", 0.4323, 0.711, 0.1894], ["H", "1a", 0, 0, 0], ["Cl", "1g", 0, 0.5, 0.5], ["F", "2i", 0.1155, 0.9047, 0.9398], ["F", "2i", 0.0668, 0.3574, 0.7291], ["F", "2i", 0.4295, 0.7197, 0.5764]], "relaxed_in": "r²SCAN", "starting_structure": "a calculated one from the Alexandria database"}, "ground_state": {"method": "r²SCAN", "program": "dft", "energy_above_hull_meV_per_atom": 25, "magnetic_order": "none"}, "notes_on_the_results": {"notes": ["Without the coupling, neither edge is a threefold level that lies clear of the other bands, so no split-off energy is given.", "The remaining notes are on the crystal's structure and ground state.", "The crystal's relaxation moved far from the starting structure."]}, "run_times": {"this_property": ["r²SCAN+SOC single point with band energies (10 atoms, 80 k-points, with a search for the band edges over many further k-points): 16 s on 16 vCPUs (Intel Xeon)."]}}